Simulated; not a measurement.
{"material": "AlN with Mg on 8.33% of the cation sites and Ti on 8.33% of the cation sites, as a (0001) film at -3% biaxial strain", "series": ["AlN with 4 Mg on cation sites and 4 Ti on cation sites, in a cell of 48 formula units, as a film: the strain changes", "AlN with 4 X on cation sites and 4 Ti on cation sites, in a cell of 48 formula units, as a film at -3% strain: the element X changes", "AlN with 4 Mg on cation sites and 4 X on cation sites, in a cell of 48 formula units, as a film at -3% strain: the element X changes", "AlN with n Mg on cation sites and n Ti on cation sites, in a cell of 48 formula units, as a film at -3% strain: the number n changes"], "method": "Plane-wave PAW DFT in our DFT code, with static nuclei, in a neutral periodic cell of 48 formula units, Al40Mg4Ti4N48. Structures were searched with the learned potential PET-MAD, which also proposed the steps, and relaxed on r²SCAN+rVV10's forces at the k-point (¼, ¼, ¼). Values in r²SCAN, PBEsol and LDA are each relaxed again in that functional, on its own lattice, and HSE06's are single points on the r²SCAN+rVV10 structures. Energies, gaps and charges are taken on four k-points that include Γ, after a search for lower electronic states, which also tries spin in the main method, and in the others if the gap is narrow. A gap is between the last filled and the first empty level there, a defect's included. The smooth cutoff is centred at 570 eV, or 510 eV in HSE06. The film is a bulk cell with no surfaces, whose plane is held at this strain from the same composition's stress-free wurtzite phase (positive is tensile). Its height is free. The cations are in one fixed quasi-random arrangement. Coordinations are Hoppe's effective ones, with their weighted bond lengths. The layered structure is the wurtzite's own cell, relaxed with each column's mean buckling held at zero, so it needn't be a minimum. Two cells' levels are lined up by the mean electrostatic potential at their N atoms. There is no vibrational, surface or interface energy.", "known_errors": ["The checks against measurements give mean differences, for r²SCAN+rVV10 unless another method is named. Our marks were set beforehand. A value's is in brackets, and changes between compositions or stresses have to be within 50% of their size, with 80% going the right way.", "The lattice constant a, against AlScN and GaScN films: 0.8% off on 13 values (mark 1%); the changes are 31% off; 9 of 9 go the right way. This met our marks.", "The ratio c/a, against AlScN, AlBN, GaScN and ZnMgO films: 0.9% off on 20 values (mark 1.5%); the changes are 33% off; 12 of 12 go the right way. This met our marks.", "The HSE06 gap, against AlScN, AlBN, AlYN and ZnMgO films: 12% off on 13 values (mark 10%); the changes are 39% off; 7 of 8 go the right way. This missed our marks.", "The dopant's share past which rock salt is lower than wurtzite, against where it first appears in films: 33% off on 4 values (mark 25%). This missed our marks. It's 49% against 35 to 40% in AlScN, 37% against 58% in ZnMgO, and 19% against 30% in AlCrN.", "Other dopants weren't checked, nor the effects of vacancies or strain.", "VASP's r²SCAN+rVV10 differs by 1% on 7 energies (of 339 meV per formula unit on average).", "In undoped crystals, on 33 energies (of 350 meV per formula unit on average), the differences from the RPA are 3% for r²SCAN+rVV10, 5% for r²SCAN, 9% for PBEsol, 6% for LDA and 4% for HSE06.", "A doped cell's stress-free phases are searched twice, the second time harder. So a lower form may remain.", "Another quasi-random arrangement of the dopants changed 36 energies between phases by 5% on average, and 27 meV per formula unit at most."], "energy_over_the_wurtzite_phase_meV_per_formula_unit": {"layered hexagonal (held flat)": {"r²SCAN+rVV10": 567.0, "r²SCAN": 568.2, "PBEsol": 526.2, "LDA": 538.5, "HSE06": 560.3, "methods_agree_on_the_sign": "yes"}}, "lowest_of_these": {"r²SCAN+rVV10": "wurtzite", "r²SCAN": "wurtzite", "PBEsol": "wurtzite", "LDA": "wurtzite", "HSE06": "wurtzite"}, "changes": {"from": "AlN with Mg on 8.33% of the cation sites and Ti on 8.33% of the cation sites, as a (0001) film at 0% biaxial strain", "the layered hexagonal (held flat) phase's energy over the wurtzite phase's, in meV per formula unit": {"r²SCAN+rVV10": 248.3, "r²SCAN": 242.7, "PBEsol": 243.2, "LDA": 254.6, "HSE06": 244.2, "methods_agree_on_the_sign": "yes"}, "the wurtzite phase's gap, in eV": {"r²SCAN+rVV10": 0.04, "r²SCAN": 0.04, "PBEsol": 0.02, "LDA": 0.02, "HSE06": 0.03, "methods_agree_on_the_sign": "too close to tell"}, "the wurtzite phase's last filled and first empty levels, in eV": {"HSE06": [-0.16, -0.13]}}, "phases": {"wurtzite": {"search": "PET-MAD relaxed 17 starts, of which 17 kept this phase, and r²SCAN+rVV10 refined 1.", "r²SCAN+rVV10": {"a_A": 3.053, "c_A": 5.081, "c_over_a": 1.665, "mean_u": 0.3752, "least_and_most_buckling_of_a_column_A": [0.52, 0.69], "volume_per_cation_site_A3": 20.5, "by_element": {"Al": {"coordination": 4.0, "bond_A": 1.864, "bader_charge_e": 2.5}, "Mg": {"coordination": 4.0, "bond_A": 2.006, "bader_charge_e": 1.69}, "Ti": {"coordination": 4.0, "bond_A": 1.9, "bader_charge_e": 2.03}, "N": {"coordination": 3.9, "bond_A": 1.875, "bader_charge_e": -2.4}}, "mean_stress_in_the_plane_GPa": -14.3}, "r²SCAN": {"a_A": 3.056, "c_A": 5.087}, "PBEsol": {"a_A": 3.061, "c_A": 5.093}, "LDA": {"a_A": 3.037, "c_A": 5.052}, "gap_eV": {"r²SCAN+rVV10": 2.32, "r²SCAN": 2.32, "PBEsol": 2.0, "LDA": 1.99, "HSE06": 3.24}}, "layered hexagonal (held flat)": {"r²SCAN+rVV10": {"a_A": 3.053, "c_A": 4.588, "c_over_a": 1.503, "mean_u": 0.5, "least_and_most_buckling_of_a_column_A": [0.0, 0.0], "volume_per_cation_site_A3": 18.51, "by_element": {"Al": {"coordination": 3.2, "bond_A": 1.766, "bader_charge_e": 2.52}, "Mg": {"coordination": 3.4, "bond_A": 1.888, "bader_charge_e": 1.69}, "Ti": {"coordination": 3.5, "bond_A": 1.836, "bader_charge_e": 2.04}, "N": {"coordination": 3.3, "bond_A": 1.78, "bader_charge_e": -2.41}}, "mean_stress_in_the_plane_GPa": -54.8}, "r²SCAN": {"a_A": 3.056, "c_A": 4.618}, "PBEsol": {"a_A": 3.061, "c_A": 4.572}, "LDA": {"a_A": 3.037, "c_A": 4.514}, "gap_eV": {"r²SCAN+rVV10": 1.5, "r²SCAN": 1.52, "PBEsol": 1.18, "LDA": 1.13, "HSE06": 2.39}, "last_filled_and_first_empty_levels'_shifts_from_the_wurtzite_phase_eV": {"HSE06": [1.28, 0.43]}}}, "r²SCAN+rVV10_structure_of_the_wurtzite_phase": {"cell_A": [[9.158, 0.0, 0.0], [0.0, 10.574, 0.0], [0.0, 0.0, 10.163]], "fractional_positions": {"Al": "0.9990 0.9995 0.9980; 0.1669 0.2479 0.9978; 0.0025 0.1637 0.2508; 0.1643 0.4104 0.2511; 0.0006 0.9991 0.5011; 0.1667 0.2462 0.5021; 0.9994 0.1659 0.7499; 0.1649 0.4133 0.7494; 0.0023 0.5003 0.9949; 0.1643 0.7523 0.9968; 0.0001 0.6680 0.2548; 0.1651 0.9217 0.2511; 0.9986 0.5010 0.5066; 0.1611 0.7556 0.5034; 0.0003 0.6680 0.7495; 0.1650 0.9179 0.7512; 0.3340 0.9989 0.9959; 0.5012 0.2498 0.9990; 0.3329 0.1665 0.2490; 0.4994 0.4093 0.2496; 0.4995 0.2454 0.5017; 0.3347 0.1634 0.7507; 0.3319 0.4973 0.0017; 0.4998 0.7516 0.9925; 0.5016 0.9253 0.2537; 0.5030 0.7559 0.5041; 0.4997 0.9174 0.7501; 0.8321 0.2493 0.9936; 0.6650 0.1632 0.2529; 0.6672 0.9991 0.5013; 0.8336 0.2459 0.5035; 0.6651 0.1661 0.7488; 0.8334 0.4166 0.7509; 0.6653 0.4999 0.9930; 0.8358 0.7519 0.9935; 0.8342 0.9217 0.2539; 0.6691 0.4993 0.5065; 0.8363 0.7526 0.5046; 0.6688 0.6685 0.7482; 0.8350 0.9174 0.7498", "Mg": "0.3325 0.0015 0.5019; 0.5007 0.4132 0.7518; 0.3326 0.6694 0.7541; 0.6673 0.0008 0.9977", "Ti": "0.3309 0.6693 0.2411; 0.3319 0.4980 0.4967; 0.8353 0.4142 0.2493; 0.6690 0.6705 0.2502", "N": "0.9989 0.0009 0.1858; 0.1646 0.2491 0.1850; 0.9992 0.1665 0.4366; 0.1580 0.4148 0.4358; 0.9995 0.0024 0.6865; 0.1657 0.2481 0.6882; 0.9997 0.1671 0.9372; 0.1670 0.4153 0.9376; 0.0032 0.5019 0.1862; 0.1602 0.7527 0.1871; 0.9984 0.6637 0.4384; 0.1557 0.9129 0.4311; 0.0002 0.4994 0.6906; 0.1559 0.7556 0.6847; 0.0010 0.6649 0.9379; 0.1649 0.9171 0.9399; 0.3328 0.9999 0.1866; 0.5019 0.2471 0.1876; 0.3320 0.1795 0.4302; 0.5079 0.4158 0.4356; 0.3311 0.9983 0.6999; 0.4989 0.2386 0.6821; 0.3336 0.1677 0.9396; 0.4978 0.4182 0.9526; 0.3311 0.4947 0.1949; 0.5027 0.7557 0.1852; 0.3329 0.6727 0.4329; 0.5097 0.9129 0.4338; 0.3220 0.4950 0.6742; 0.5105 0.7534 0.6839; 0.3311 0.6642 0.9595; 0.4914 0.9112 0.9338; 0.6693 0.0004 0.1976; 0.8340 0.2480 0.1861; 0.6687 0.1673 0.4381; 0.8347 0.4152 0.4380; 0.6693 0.9998 0.6879; 0.8343 0.2512 0.6877; 0.6665 0.1783 0.9317; 0.8350 0.4184 0.9403; 0.6645 0.4998 0.1866; 0.8374 0.7520 0.1866; 0.6692 0.6650 0.4373; 0.8347 0.9158 0.4395; 0.6773 0.5050 0.6862; 0.8350 0.7503 0.6880; 0.6680 0.6667 0.9391; 0.8441 0.9118 0.9323"}}, "run_times": ["one phase's search with PET-MAD, and its r²SCAN+rVV10 relaxations in our DFT code, 2 runs (96 atoms): 142 to 218 s each on 4 vCPUs (AMD EPYC).", "one phase's r²SCAN+rVV10 relaxations in our DFT code as a clamped film, with starts and steps from PET-MAD (96 atoms): 165 s on 8 vCPUs (Intel Xeon).", "one route's r²SCAN+rVV10 relaxations and elastic bands in our DFT code, with starts and steps from PET-MAD (96 atoms): 623 s on 8 vCPUs (Intel Xeon).", "r²SCAN+rVV10 single points in our DFT code, with a search for lower electronic states and Bader charges (96 atoms): 523 s on 8 vCPUs (Intel Xeon).", "the phases, bands and saddle relaxed again in r²SCAN, in our DFT code, with steps from PET-MAD (96 atoms): 355 s on 8 vCPUs (Intel Xeon).", "r²SCAN single points in our DFT code, with a search for lower electronic states (96 atoms): 128 s on 8 vCPUs (AMD EPYC).", "the phases, bands and saddle relaxed again in PBEsol, in our DFT code, with steps from PET-MAD (96 atoms): 872 s on 8 vCPUs (Intel Xeon).", "PBEsol single points in our DFT code, with a search for lower electronic states (96 atoms): 99 s on 8 vCPUs (AMD EPYC).", "the phases, bands and saddle relaxed again in LDA, in our DFT code, with steps from PET-MAD (96 atoms): 536 s on 8 vCPUs (Intel Xeon).", "LDA single points in our DFT code, with a search for lower electronic states (96 atoms): 38 s on 8 vCPUs (AMD EPYC).", "HSE06 single points in our DFT code, with a search for lower electronic states (96 atoms): 26 s on one H100."]}